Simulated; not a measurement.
{"formula": "C10H24AlN3", "space_group": "P-1", "property": "Bader charges", "method": {"name": "r²SCAN+rVV10, with Bader's analysis of the density", "program": "our DFT code", "known_error": "In our tests on over 100 crystals, our DFT code's and VASP's mean charges of an element differed by 0.01 e in the median, and by about 0.3 e at most, in perchlorates, where our DFT code's match a calculation with all the electrons."}, "notes": ["Sites are numbered by element in the order of the structure's list, and are given only where an element's atoms differ by 0.05 e or more.", "A Bader charge is not an oxidation state: in a salt it's usually smaller, and in an alloy it also counts how the atoms share the space.", "Our own script averages the atoms' charges, and gives any maximum of the density on a bond between two like atoms of a non-metal or metalloid to those atoms.", "The remaining notes are on the crystal's structure and ground state.", "In a crystal of molecules, the gap in r²SCAN+rVV10 was typically 35 to 45% narrower than by G₀W₀ in our tests."], "structure": {"cell": {"a": 8.062, "b": 8.855, "c": 9.568, "alpha": 101.24, "beta": 106.2, "gamma": 109.11}, "sites": [["N", "2i", 0.0099, 0.3597, 0.2856], ["N", "2i", 0.0769, 0.863, 0.6008], ["N", "2i", 0.2591, 0.3325, 0.4736], ["H", "2i", 0.0173, 0.6741, 0.9478], ["H", "2i", 0.0559, 0.5363, 0.169], ["H", "2i", 0.0612, 0.6366, 0.4568], ["H", "2i", 0.0706, 0.1467, 0.8616], ["H", "2i", 0.1029, 0.8108, 0.3853], ["H", "2i", 0.1018, 0.9014, 0.8301], ["H", "2i", 0.1435, 0.0788, 0.3723], ["H", "2i", 0.1826, 0.6087, 0.8929], ["H", "2i", 0.1751, 0.3357, 0.8305], ["H", "2i", 0.2157, 0.2802, 0.2427], ["H", "2i", 0.2107, 0.5138, 0.6265], ["H", "2i", 0.2625, 0.8232, 0.7804], ["H", "2i", 0.2857, 0.8075, 0.5372], ["H", "2i", 0.2493, 0.8939, 0.1944], ["H", "2i", 0.2986, 0.4983, 0.3467], ["H", "2i", 0.3614, 0.359, 0.0922], ["H", "2i", 0.3832, 0.4429, 0.7122], ["H", "2i", 0.3875, 0.1716, 0.026], ["H", "2i", 0.4108, 0.9204, 0.1006], ["H", "2i", 0.4325, 0.5815, 0.6053], ["H", "2i", 0.4211, 0.7154, 0.2557], ["H", "2i", 0.4595, 0.076, 0.2697], ["H", "2i", 0.5012, 0.3519, 0.9814], ["H", "2i", 0.5091, 0.1217, 0.5777], ["Al", "2i", 0.2321, 0.1121, 0.6603], ["C", "2i", 0.036, 0.595, 0.854], ["C", "2i", 0.1165, 0.8119, 0.7412], ["C", "2i", 0.1341, 0.7727, 0.4879], ["C", "2i", 0.1333, 0.1678, 0.4644], ["C", "2i", 0.198, 0.2238, 0.8462], ["C", "2i", 0.2041, 0.3709, 0.3333], ["C", "2i", 0.3215, 0.4741, 0.6108], ["C", "2i", 0.3703, 0.2794, 0.9941], ["C", "2i", 0.4005, 0.9396, 0.2139], ["C", "2i", 0.4985, 0.1474, 0.6912]], "relaxed_in": "r²SCAN+rVV10", "starting_structure": "a measured one from the Crystallography Open Database"}, "values": {"mean_charges_e": {"N": -1.15, "H": 0.0, "Al": 2.37, "C": 0.1}, "charges_of_unlike_sites_e": {"N1": -1.08, "N2": -1.23, "N3": -1.14, "H1": 0.01, "H2": 0.03, "H3": 0.07, "H4": -0.04, "H5": 0.03, "H6": 0.02, "H7": -0.01, "H8": 0.03, "H9": -0.03, "H10": 0.0, "H11": 0.01, "H12": 0.04, "H13": 0.03, "H14": -0.02, "H15": 0.04, "H16": -0.02, "H17": 0.01, "H18": -0.02, "H19": -0.02, "H20": 0.03, "H21": -0.04, "H22": -0.02, "H23": -0.01, "H24": -0.02, "C1": 0.32, "C2": 0.64, "C3": 0.26, "C4": 0.05, "C5": -0.66, "C6": 0.7, "C7": 0.33, "C8": -0.01, "C9": 0.0, "C10": -0.65}, "mean_basin_volumes_Å3": {"N": 10.3, "H": 6.7, "Al": 4.7, "C": 9.4}}, "ground_state": {"method": "r²SCAN+rVV10", "program": "our DFT code", "energy_above_hull_meV_per_atom": 193, "magnetic_order": "none"}, "notes_on_the_results": {"notes": ["The remaining notes are on the crystal's structure and ground state.", "Its volume ends 5% smaller than in the measured structure from which it began. The calculation leaves out thermal and zero-point expansion."]}, "run_times": {"this_property": ["Our DFT code, r²SCAN+rVV10 single point with Bader charges (76 atoms, 80 k-points): 42 s on 16 vCPUs (AMD EPYC)."]}}